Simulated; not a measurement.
{"material": "amorphous SiO₂/largely crystalline HfO₂ with an oxide layer of 75% Ce and 25% Al", "family": "dipole layers between amorphous silica and largely crystalline hafnia", "design": {"dopant": "Al", "codopant": "Ce", "share": 75}, "added_cations_1e14_per_cm2": {"Al": 1.81, "Ce": 5.44}, "method": "Learned potentials made this structure. NEP89 quenched the two films, and PET-MAD relaxed them, and then, with every mass set to 25 u, melted the middle of the stack at 5000 K, held it at 3200 K for 4.5 ps, cooled it to 1400 K in 9 ps and then to 100 K, and relaxed it. r²SCAN at 500 eV (PAW, Γ point, dipole correction) then relaxed it for up to 12 steps, towards 0.12 eV/Å. Atoms tagged 0 stayed where the potentials put them, and those tagged 2 moved as one body. The undoped stacks' and crystalline oxides' values were calculated beforehand in the DFT code, with the same PAW files. A threshold shift is the vacuum step of a blank, which is the same stack with a layer of HfO₂, less this stack's.", "check_against_measurements": "This method missed its check: for six elements, differences between mean shifts were 0.32 V off, where 0.25 was allowed and predicting no change gives 0.44. That supports a large change's direction, and not its size. The other quantities are unchecked. Measured with Al alone, in other stacks: +40 mV for each 10¹⁴/cm² (Suarez-Segovia et al., IEEE Electron Device Letters), and +0.12 V for 0.56 nm of its oxide (Zheng et al., IEEE Transactions on Electron Devices, 2022). No measured shift was compared for Ce.", "limits": "There is no silicon channel, gate metal or fixed charge, and the layer was put at the interface by hand. The potentials have no explicit long-range electrostatics. PET-MAD's energies favour large dipoles more than r²SCAN's do, so it probably exaggerates differences between layers. The slab's free faces can set its gap. The melt's height is fixed by an assumed volume for each oxide, which the added thickness mostly repeats.", "note": "This is one small glass. Its step scatters from glass to glass by 0.6 to 1.2 V, depending on the layer, so only the mean of many is a prediction. A state's shares are as the DFT code divides it among the atoms, and another division would give other shares.", "zero_of_the_shifts": "The blank only adds HfO₂ to HfO₂, which should shift nothing, yet its vacuum step lies 0.26 ± 0.05 V from that of the stack with no layer, for an unknown cause. So the zero of these shifts is unsure by about that much, and those from the blank were mostly more negative than the measured ones.", "threshold_shift_of_all_cells_V": {"mean": -0.369, "standard_error": 0.062, "cells": 121, "mean_from_the_stack_with_no_layer": -0.102}, "r2SCAN": {"vacuum_step_hafnia_less_silica_eV": -1.504, "slab_gap_eV": 0.922, "highest_filled_state_shares": {"O": 0.95, "Si": 0.0, "Hf": 0.03, "Al": 0.01, "Ce": 0.02}, "lowest_empty_state_shares": {"O": 0.03, "Si": 0.0, "Hf": 0.0, "Al": 0.0, "Ce": 0.97}, "threshold_shift_V": -0.273, "largest_force_left_eV_per_angstrom": 0.076, "dopants": {"Al": {"effective_coordination_number": 4.44, "oxygen_bond_angstrom": 1.824, "share_of_its_oxygens_on_Si": 0.22, "share_of_its_oxygens_on_Hf": 0.89}, "Ce": {"effective_coordination_number": 5.07, "oxygen_bond_angstrom": 2.223, "share_of_its_oxygens_on_Si": 0.5, "share_of_its_oxygens_on_Hf": 0.5}}, "Si_O_Si_bridges": 39, "oxygens_on_one_Si": 19, "O_O_bonds": 0}, "structure_from_the_learned_potentials": {"cell_angstrom": [10.5, 10.5, 30.0], "elements": "O O Si O Si Si Si O O O O Si O O O O O O O Si O Si O Si O Si Si O O Si O Si O O O O O Si O O Si O Si Si O O Si O O O O Si Si O O O Si O Si O O O O O O O O Si O Si Si O O O O O Hf O O Hf Hf Hf O O Hf O O O O O Hf O O Hf Hf Hf Hf O O O O O Hf O Hf O O O Hf O O O O O O O Hf Hf Hf Hf Hf O Hf Hf O O O O O O Hf O O Hf O O O Hf O O Hf O O O Al O Ce O O O Ce O Ce O O O O O Ce Ce O Al O O O O Ce", "tags": "10101110010010010110101010010010010000111011101000000100111001110110001011212111111121122221121212111121122121122222111111212111111121111221111111111111111111111111111", "positions_angstrom": [[3.495, 1.391, 10.261], [4.858, 1.587, 7.838], [5.021, 6.83, 9.768], [4.294, 5.002, 6.916], [0.267, 3.652, 11.604], [3.082, 2.208, 11.668], [2.939, 6.027, 14.784], [9.667, 4.363, 6.321], [8.791, 8.791, 8.464], [0.905, 0.048, 10.871], [9.619, 6.216, 7.984], [8.195, 3.984, 6.941], [5.832, 4.929, 12.903], [8.882, 0.385, 5.369], [7.023, 5.058, 6.585], [9.469, 1.22, 12.47], [2.601, 3.229, 6.105], [3.533, 1.071, 12.728], [7.102, 2.556, 10.508], [2.325, 1.642, 6.206], [4.593, 3.444, 17.157], [7.65, 1.052, 6.215], [4.265, 8.8, 12.461], [9.894, 7.629, 8.72], [6.459, 10.153, 11.952], [5.708, 5.776, 7.173], [1.197, 8.036, 6.445], [2.761, 1.573, 15.498], [0.794, 8.129, 8.042], [0.125, 5.529, 6.89], [5.865, 7.918, 10.622], [8.999, 10.402, 8.47], [2.305, 1.253, 7.809], [1.593, 2.727, 11.697], [0.942, 1.291, 5.463], [7.701, 0.554, 7.767], [5.988, 5.991, 8.761], [3.509, 1.893, 8.715], [4.264, 5.879, 10.839], [0.726, 5.166, 11.264], [4.386, 5.029, 12.232], [0.524, 9.231, 5.592], [1.202, 1.116, 15.75], [5.861, 8.65, 12.12], [9.824, 3.064, 10.44], [8.339, 3.732, 8.538], [9.277, 2.232, 13.744], [3.242, 3.494, 8.725], [4.696, 9.592, 7.281], [5.389, 7.23, 6.511], [7.774, 2.646, 6.162], [4.857, 0.524, 6.58], [4.173, 8.086, 7.189], [8.138, 4.917, 11.129], [3.883, 7.493, 8.683], [3.593, 0.827, 5.596], [8.299, 3.618, 10.16], [9.725, 6.62, 12.947], [0.161, 6.643, 11.603], [1.544, 5.079, 7.55], [6.196, 0.616, 5.682], [9.628, 9.247, 12.346], [4.133, 3.428, 11.825], [10.022, 7.332, 10.284], [0.556, 6.672, 5.824], [9.027, 0.28, 10.038], [1.773, 7.196, 15.009], [10.387, 0.167, 5.949], [2.803, 8.039, 6.328], [2.924, 4.26, 7.32], [9.866, 0.065, 11.424], [10.269, 0.291, 7.56], [5.072, 2.77, 21.514], [8.532, 1.036, 21.757], [6.121, 4.529, 22.807], [4.978, 7.851, 19.983], [1.846, 6.276, 23.784], [4.749, 4.599, 19.776], [0.996, 10.029, 15.942], [1.566, 6.264, 19.392], [6.079, 7.82, 15.413], [6.756, 0.898, 16.01], [3.2, 9.656, 18.705], [8.541, 8.03, 21.806], [9.531, 1.027, 23.562], [3.238, 6.521, 18.207], [9.955, 3.101, 19.921], [6.119, 1.029, 22.814], [8.317, 2.777, 23.908], [3.176, 8.027, 23.745], [7.009, 6.282, 22.189], [8.886, 1.126, 17.946], [6.834, 5.233, 18.066], [1.846, 9.773, 23.787], [4.062, 8.104, 21.849], [7.009, 2.778, 22.189], [1.526, 3.081, 20.058], [8.315, 6.271, 23.904], [2.121, 4.942, 20.97], [8.748, 4.117, 15.18], [1.753, 9.829, 13.429], [4.226, 6.792, 15.436], [9.533, 4.528, 23.549], [7.708, 2.832, 13.245], [9.404, 1.136, 19.829], [3.172, 1.025, 23.735], [0.094, 2.769, 22.845], [2.214, 7.666, 20.862], [7.009, 9.779, 22.192], [8.512, 4.544, 21.783], [4.65, 6.26, 21.977], [8.314, 9.773, 23.915], [0.094, 6.275, 22.848], [0.093, 9.773, 22.857], [6.118, 8.029, 22.816], [0.806, 4.522, 24.622], [4.042, 4.432, 21.794], [4.173, 1.038, 21.956], [9.352, 2.582, 16.61], [8.417, 4.571, 19.549], [5.238, 2.684, 18.875], [8.514, 1.371, 15.032], [9.531, 8.027, 23.557], [5.314, 9.765, 19.127], [3.174, 4.529, 23.734], [1.046, 8.082, 18.522], [0.97, 1.043, 20.028], [2.595, 9.948, 21.84], [2.482, 4.729, 15.607], [10.002, 9.613, 19.978], [5.215, 6.304, 18.76], [5.076, 9.78, 21.465], [0.806, 1.027, 24.631], [2.648, 3.393, 17.048], [5.436, 8.075, 17.496], [7.243, 9.665, 20.046], [9.917, 6.154, 19.649], [1.845, 2.774, 23.782], [0.805, 8.022, 24.629], [4.043, 9.554, 15.418], [1.606, 9.511, 19.95], [1.477, 4.447, 18.445], [7.201, 2.918, 20.022], [2.594, 2.609, 21.863], [3.836, 0.555, 14.479], [10.0, 3.642, 13.033], [6.246, 1.747, 12.242], [3.084, 2.563, 18.952], [7.175, 2.84, 16.751], [5.784, 0.727, 17.768], [7.955, 5.202, 13.334], [9.101, 4.286, 17.66], [8.783, 7.996, 19.532], [0.214, 1.986, 14.75], [1.386, 7.62, 12.06], [7.238, 6.318, 20.192], [3.253, 5.576, 13.244], [6.486, 7.798, 13.35], [0.254, 8.584, 14.022], [2.535, 9.412, 11.496], [0.905, 2.068, 17.087], [7.576, 4.648, 16.546], [4.692, 1.003, 19.925], [7.176, 6.147, 15.545], [7.157, 9.433, 15.812], [5.493, 1.205, 14.49], [2.924, 8.414, 16.821]]}, "structure_after_r2SCAN": {"cell_angstrom": [10.5, 10.5, 30.0], "elements": "O O Si O Si Si Si O O O O Si O O O O O O O Si O Si O Si O Si Si O O Si O Si O O O O O Si O O Si O Si Si O O Si O O O O Si Si O O O Si O Si O O O O O O O O Si O Si Si O O O O O Hf O O Hf Hf Hf O O Hf O O O O O Hf O O Hf Hf Hf Hf O O O O O Hf O Hf O O O Hf O O O O O O O Hf Hf Hf Hf Hf O Hf Hf O O O O O O Hf O O Hf O O O Hf O O Hf O O O Al O Ce O O O Ce O Ce O O O O O Ce Ce O Al O O O O Ce", "tags": "10101110010010010110101010010010010000111011101000000100111001110110001011212111111121122221121212111121122121122222111111212111111121111221111111111111111111111111111", "positions_angstrom": [[3.553, 1.384, 10.25], [4.858, 1.587, 7.838], [5.026, 6.846, 9.737], [4.294, 5.002, 6.916], [0.389, 3.725, 11.517], [3.185, 2.249, 11.637], [2.989, 6.022, 14.679], [9.667, 4.363, 6.321], [8.791, 8.791, 8.464], [0.973, 0.122, 10.843], [9.619, 6.216, 7.984], [8.195, 3.984, 6.941], [5.881, 5.067, 12.831], [8.882, 0.385, 5.369], [7.023, 5.058, 6.585], [9.525, 1.323, 12.388], [2.601, 3.229, 6.105], [3.634, 1.12, 12.694], [7.203, 2.569, 10.496], [2.325, 1.642, 6.206], [4.638, 3.464, 17.008], [7.65, 1.052, 6.215], [4.367, 8.892, 12.418], [9.894, 7.629, 8.72], [6.565, 10.184, 11.826], [5.708, 5.776, 7.173], [1.197, 8.036, 6.445], [2.844, 1.533, 15.412], [0.794, 8.129, 8.042], [0.125, 5.529, 6.89], [5.885, 7.949, 10.548], [8.999, 10.402, 8.47], [2.305, 1.253, 7.809], [1.712, 2.799, 11.638], [0.942, 1.291, 5.463], [7.701, 0.554, 7.767], [5.988, 5.991, 8.761], [3.509, 1.893, 8.715], [4.257, 5.902, 10.788], [0.843, 5.236, 11.167], [4.441, 5.054, 12.163], [0.524, 9.231, 5.592], [1.267, 1.128, 15.626], [5.942, 8.703, 12.02], [9.939, 3.126, 10.362], [8.339, 3.732, 8.538], [9.361, 2.362, 13.653], [3.242, 3.494, 8.725], [4.696, 9.592, 7.281], [5.389, 7.23, 6.511], [7.774, 2.646, 6.162], [4.857, 0.524, 6.58], [4.173, 8.086, 7.189], [8.227, 4.962, 11.053], [3.883, 7.493, 8.683], [3.593, 0.827, 5.596], [8.388, 3.634, 10.138], [9.847, 6.674, 12.898], [0.274, 6.698, 11.555], [1.544, 5.079, 7.55], [6.196, 0.616, 5.682], [9.687, 9.34, 12.315], [4.267, 3.443, 11.76], [10.051, 7.379, 10.284], [0.556, 6.672, 5.824], [9.067, 0.311, 10.02], [1.847, 7.212, 14.906], [10.387, 0.167, 5.949], [2.803, 8.039, 6.328], [2.924, 4.26, 7.32], [9.932, 0.146, 11.382], [10.269, 0.291, 7.56], [5.084, 2.785, 21.27], [8.54, 1.047, 21.529], [6.126, 4.547, 22.584], [4.996, 7.843, 19.79], [1.851, 6.294, 23.561], [4.792, 4.654, 19.597], [1.029, 10.044, 15.832], [1.578, 6.274, 19.178], [6.112, 7.886, 15.265], [6.898, 0.914, 15.931], [3.226, 9.659, 18.511], [8.547, 8.044, 21.574], [9.536, 1.045, 23.339], [3.267, 6.537, 18.005], [9.944, 3.09, 19.684], [6.124, 1.047, 22.592], [8.322, 2.795, 23.686], [3.181, 8.045, 23.523], [7.014, 6.299, 21.966], [8.89, 1.11, 17.726], [6.881, 5.24, 17.888], [1.851, 9.791, 23.565], [4.076, 8.118, 21.639], [7.015, 2.796, 21.967], [1.519, 3.096, 19.87], [8.32, 6.289, 23.682], [2.122, 4.968, 20.76], [8.852, 4.124, 15.03], [1.855, 9.886, 13.382], [4.295, 6.761, 15.315], [9.538, 4.545, 23.326], [7.795, 2.951, 13.134], [9.414, 1.123, 19.613], [3.177, 1.043, 23.512], [0.1, 2.787, 22.623], [2.21, 7.685, 20.643], [7.015, 9.797, 21.97], [8.518, 4.575, 21.552], [4.657, 6.278, 21.799], [8.32, 9.791, 23.692], [0.099, 6.292, 22.626], [0.098, 9.791, 22.634], [6.124, 8.047, 22.593], [0.811, 4.54, 24.399], [4.058, 4.455, 21.582], [4.177, 1.059, 21.746], [9.44, 2.64, 16.484], [8.432, 4.586, 19.338], [5.256, 2.701, 18.733], [8.603, 1.436, 14.892], [9.536, 8.045, 23.335], [5.317, 9.779, 18.94], [3.179, 4.547, 23.511], [1.097, 8.095, 18.271], [0.971, 1.046, 19.842], [2.604, 9.961, 21.616], [2.488, 4.734, 15.484], [10.02, 9.597, 19.752], [5.248, 6.321, 18.543], [5.09, 9.796, 21.247], [0.811, 1.045, 24.408], [2.697, 3.384, 16.897], [5.502, 8.105, 17.338], [7.268, 9.692, 19.832], [9.926, 6.195, 19.448], [1.85, 2.792, 23.559], [0.81, 8.039, 24.406], [4.213, 9.502, 15.262], [1.623, 9.521, 19.74], [1.482, 4.458, 18.248], [7.21, 2.932, 19.819], [2.603, 2.634, 21.653], [3.955, 0.538, 14.401], [10.122, 3.729, 12.938], [6.363, 1.766, 12.215], [3.107, 2.614, 18.807], [7.264, 2.886, 16.603], [5.838, 0.759, 17.624], [8.023, 5.29, 13.228], [9.178, 4.376, 17.474], [8.754, 8.003, 19.329], [0.317, 2.037, 14.634], [1.486, 7.691, 11.981], [7.251, 6.363, 19.97], [3.261, 5.551, 13.146], [6.599, 7.856, 13.232], [0.315, 8.634, 13.951], [2.628, 9.492, 11.443], [0.958, 2.048, 16.979], [7.643, 4.681, 16.373], [4.668, 1.006, 19.72], [7.242, 6.194, 15.402], [7.26, 9.44, 15.695], [5.609, 1.206, 14.426], [2.949, 8.404, 16.664]]}, "run_times": ["melt and quench of 2 cells with the learned potential PET-MAD, 64 runs (167 atoms): 2,063 to 5,557 s each on 4 vCPUs (AMD EPYC, Intel Xeon).", "r²SCAN relaxation, 128 runs (167 atoms): 404 to 10,695 s each on 16 vCPUs (AMD EPYC, Intel Xeon).", "HSE06 single point, 3 runs (167 atoms): 471 to 1,102 s each on 16 vCPUs (AMD EPYC, Intel Xeon)."]}